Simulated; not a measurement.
{"formula": "MgCuAl4", "space_group": "Cmcm", "property": "plasma frequency and Fermi velocity", "method": {"name": "r²SCAN", "program": "The DFT code and BoltzTraP2 26.3.1", "known_error": "In our tests on 28 metals, its plasma frequencies missed the measured ones by 13% in the median and were mostly too high, most of all in the magnets Fe and FeSn, at 1.7 and 2.6 times the measured."}, "notes": ["BoltzTraP2 interpolated the bands from 2184 irreducible k-points. The sums over the Fermi surface are at 300 K, without spin–orbit coupling. The plasma frequency is Drude's, unscreened. All electrons are taken to have one mean free path λ, which isn't calculated. Correlations that make electrons heavier are left out."], "values": {"plasma_frequency_eV": 6.03, "rms_fermi_velocity_1e5_m_per_s": 8.62, "resistivity_times_mean_free_path_1e-16_ohm_m2": 12.6, "lowest_plasma_frequency_eV": 4.88, "highest_plasma_frequency_eV": 6.98, "resistivity_times_mean_free_path_along_best_axis_1e-16_ohm_m2": 9.99, "resistivity_times_mean_free_path_along_worst_axis_1e-16_ohm_m2": 18.0}, "structure": {"cell": {"a": 3.906, "b": 14.506, "c": 7.078}, "sites": [["Mg", "4c", 0, 0.3765, 0.25], ["Cu", "4c", 0, 0.7392, 0.25], ["Al", "4a", 0, 0, 0], ["Al", "4c", 0, 0.5705, 0.25], ["Al", "8f", 0, 0.184, 0.0576]], "relaxed_in": "r²SCAN", "starting_structure": "a calculated one from the Alexandria database"}, "ground_state": {"method": "r²SCAN", "program": "dft", "energy_above_hull_meV_per_atom": 49, "magnetic_order": "none"}, "notes_on_the_results": {"notes": ["The plasma frequency is 6.98 eV along a, 6.06 along c and 4.88 along b, with a root mean square of 6.03. On their own k-mesh, these sums have 0.31 states per eV and atom at the Fermi level.", "The resistivity times λ is 9.99 × 10⁻¹⁶ Ω m² along a, 12.1 along c and 18.0 along b, with a harmonic mean of 12.6.", "The remaining notes are on the crystal's structure and ground state.", "The crystal's relaxation began in space group P2_1/m with 12 atoms in the primitive cell, and ended within 0.03 Å of the higher symmetry of space group Cmcm."]}, "run_times": {"this_property": ["r²SCAN single point with band energies, 8 runs (12 atoms, 240 k-points): from 8 s (bands at 114 k-points) to 24 s (bands at 1,092 k-points) on 16 vCPUs (AMD EPYC), summing to 2.0 min.", "BoltzTraP2, band interpolation and Boltzmann transport, 4 runs (12 atoms, 8 bands): from 11 s (114 irreducible k-points) to 34 s (2,184 irreducible k-points) on 4 vCPUs (AMD EPYC), summing to 72 s.", "Together these used 37 vCPU-minutes."]}}